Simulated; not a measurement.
{"formula": "Au4ICl3", "space_group": "Cmm2", "property": "electric field gradients and quadrupole couplings", "method": {"name": "r²SCAN+rVV10", "program": "dft", "known_error": "These runs use's own PAW data, which differ from the ground state's."}, "notes": ["The gradients are for atoms at rest. Vzz is the tensor's principal value of largest size. A coupling is the size of eQVzz/h, for the isotope's tabulated quadrupole moment Q (Stone, IAEA, INDC(NDS)-0833, 2021). A site's number counts its element's sites in the structure's order.", "Spin–orbit coupling is left out, which can move the gradients at and beside Au and I. In our tests it moved some heavy elements' by next to nothing, and Bi's in Bi₂Se₃ by over half.", "The remaining notes are on the crystal's structure and ground state.", "In our tests on compounds of Rh, Ir, Pd, Pt or Au with oxygen or a halogen, the gap in r²SCAN+rVV10 was typically 30 to 50% narrower than HSE06's, which may itself be too wide."], "values": {"sites": {"Au1": {"Vzz_1e21_V_per_m2": -26.8, "asymmetry": 0.29, "Vzz_axis": "along its bonds to Cl and I", "isotope": "197Au", "quadrupole_coupling_size_MHz": 355, "highest_NQR_line_MHz": 180}, "Au2": {"Vzz_1e21_V_per_m2": -26.7, "asymmetry": 0.48, "Vzz_axis": "towards a neighbouring Cl", "isotope": "197Au", "quadrupole_coupling_size_MHz": 354, "highest_NQR_line_MHz": 184}, "I": {"Vzz_1e21_V_per_m2": -62.7, "asymmetry": 0.73, "isotope": "127I", "quadrupole_coupling_size_MHz": 1043, "highest_NQR_line_MHz": 289}, "Cl1": {"Vzz_1e21_V_per_m2": -19.6, "asymmetry": 0.32, "isotope": "35Cl", "quadrupole_coupling_size_MHz": 38.8, "highest_NQR_line_MHz": 19.7}, "Cl2": {"Vzz_1e21_V_per_m2": -17.6, "asymmetry": 0.48, "isotope": "35Cl", "quadrupole_coupling_size_MHz": 34.8, "highest_NQR_line_MHz": 18.1}, "Cl3": {"Vzz_1e21_V_per_m2": -18.6, "asymmetry": 0.36, "isotope": "35Cl", "quadrupole_coupling_size_MHz": 36.7, "highest_NQR_line_MHz": 18.7}}}, "structure": {"cell": {"a": 5.943, "b": 6.04, "c": 11.675}, "sites": [["Au", "4d", 0.2513, 0, 0], ["Au", "4e", 0, 0.2511, 0.4663], ["I", "2a", 0, 0, 0.8182], ["Cl", "2a", 0, 0, 0.315], ["Cl", "2b", 0, 0.5, 0.159], ["Cl", "2b", 0, 0.5, 0.6196]], "relaxed_in": "r²SCAN+rVV10", "starting_structure": "a calculated one from the Open Quantum Materials Database"}, "ground_state": {"method": "r²SCAN+rVV10", "program": "dft", "energy_above_hull_meV_per_atom": 28, "magnetic_order": "none"}, "notes_on_the_results": {"notes": ["By Löwdin's projections in the DFT code, Au1's d orbitals hold 9.75 electrons, and dxy + dx²−y² − (dxz + dyz)/2 − dz² is +0.17, with z along the axis of Vzz; Au2's d orbitals hold 9.71 electrons, and dxy + dx²−y² − (dxz + dyz)/2 − dz² is +0.23, with z along the axis of Vzz. These counts move charge from anions to cations, so they compare only between sites with like neighbours, and to about 0.03 electron. A positive imbalance makes Vzz more positive, but uneven p orbitals, which aren't counted, often outweigh it.", "The gradient at Au1 and Au2 is less sure than the known error says. Those of linear gold(I) were 11 to 38% too small, and those of square-planar gold(III) up to 1.9 mm/s off, most of all where the measured one is near zero."]}, "run_times": {"this_property": ["r²SCAN+rVV10 single point with electric field gradients (8 atoms, 216 k-points): 31 s on 4 vCPUs (Intel Xeon).", "r²SCAN+rVV10 single point (8 atoms, 216 k-points): 19 s on 4 vCPUs (AMD EPYC).", "Together these used 3.3 vCPU-minutes."]}}